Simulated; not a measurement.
{"formula": "Sr2FeO4", "space_group": "I4/mmm", "property": "vacancy", "of": {"defect": "Sr vacancy", "charge": 0}, "method": {"name": "r²SCAN+U (U = 2.5 eV on Fe) supercell, relaxed in a fixed cell", "program": "dft", "known_error": ""}, "notes": ["It is in a ferromagnetic supercell of 63 atoms that repeats every 10.3 Å.", "No start put an electron or a hole on a chosen atom, so a lower state in which one is trapped may have been missed.", "In the compound the chemical potential of Sr is at most its element's, and wherever it is lower, the vacancy costs less by as much.", "The remaining notes are on the crystal's structure and ground state.", "r²SCAN+U can choose the wrong magnetic order, or give one to a crystal that really has none."], "caution": "Some of these results are doubtful; see the notes after them.", "values": {"formation_energy_with_its_atom_put_in_its_element_eV": 7.9, "the_same_with_no_atom_moved_eV": 9.0, "element_as": "fcc Sr (space group Fm-3m, ferromagnetic in r²SCAN, unlike the real metal; the moments lower that metal by about 8 meV per Sr atom)", "change_of_net_moment_muB": -2.0}, "structure": {"cell": {"a": 3.855, "c": 12.431}, "sites": [["Sr", "4e", 0, 0, 0.3571], ["Fe", "2a", 0, 0, 0], ["O", "4c", 0, 0.5, 0], ["O", "4e", 0, 0, 0.1569]], "relaxed_in": "r²SCAN+U (U = 2.5 eV on Fe)", "starting_structure": "a calculated one from the Materials Project"}, "ground_state": {"method": "r²SCAN+U", "program": "dft", "energy_above_hull_meV_per_atom": 0, "magnetic_order": "ferromagnetic", "kind_of_order_is_decided_in_this_method": false}, "notes_on_the_results": {"notes": ["The energy with no atom moved is rough, since it adds the gain by relaxing as found on the relaxation's coarser k-points.", "Relaxing moves the nearest atoms: 9 O by 0.05 to 0.18 Å outwards.", "The final run's finer k-points lowered the vacancy's energy by 0.11 eV, which is included. A learned potential (PET-OMat) gave DFT its first guess, and found no other low minimum by pushing the atoms around this vacancy.", "The remaining notes are on the crystal's structure and ground state.", "The magnetic order is undecided, since the lowest states are too close to rank with confidence.", "The Fe ions lie on a symmetry axis and, by a rough count from the net moment, may have their d level partly filled, and no run started from a Jahn–Teller distortion that alternates from ion to ion. So r²SCAN+U could have missed a gap that needs such a distortion, or an order of the orbitals or charges.", "The crystal comes out as a metal with its U, which suits insulators: a U favours moments, and an order of charges or orbitals that would open a gap can be missed."]}, "run_times": {"this_property": ["The learned potential PET-OMat, relaxations of a supercell with a vacancy (62 atoms, 1 defect position): 38 s on 16 vCPUs (AMD EPYC).", "r²SCAN+U relaxation in a fixed cell, 2 runs (3×3×3 k-mesh, spin-polarised, 5 steps): 61 s (62 atoms) and 73 s (63 atoms) on 16 vCPUs (AMD EPYC).", "r²SCAN+U single point, 3 runs (spin-polarised): from 12 s (7 atoms, 1,728 k-points) to 2.7 min (62 atoms, 192 k-points) on 16 vCPUs (AMD EPYC), summing to 3.6 min.", "r²SCAN+U single point (7 atoms, 243 k-points, spin-polarised): 9 s on 4 vCPUs (AMD EPYC).", "Together these used 1.7 vCPU-hours.", "Its runs, timed or not, include those on the perfect crystal, but not any shared ones behind its element's energy."]}}